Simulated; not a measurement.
{"formula": "ZnNiCr4S8", "space_group": "F-43m", "property": "infrared spectrum", "method": {"name": "r²SCAN, from the harmonic vibrations at Γ and the Born charges, with those charges from Berry phases, and with the electronic permittivity in HSE06", "program": "dft", "known_error": "In our tests of r²SCAN on 200 measured infrared and Raman lines of 41 crystals, half of the frequencies were within 1.6% and nine in ten within 7%, soft ones worst, but no intensity was compared with a measurement; none of those tests was on a magnet."}, "notes": ["In our tests HSE06's electronic permittivity was 5% below the measured one in MnO, and 7 to 25% below PBEsol+U's in four oxides.", "By symmetry, the optical modes are 3A1 + 3E, seen in Raman spectra alone; 7T2, seen in both Raman and infrared spectra; and 3T1, seen in neither.", "Only a few kinds of bond are examined in naming a mode's motion, so it may also stretch others.", "The magnetic order has less symmetry than the atoms, and the modes are averaged over its domains, so any splitting that it causes is left out.", "The lines are at their harmonic, transverse frequencies. Stability away from Γ wasn't calculated. Intensities are areas, averaged over directions and for a mole of the formula as it's written. A relative one has the largest as 100, and is null where symmetry forbids the line. Only the main shares of the kinetic energy are given.", "The remaining notes are on the crystal's structure and ground state.", "r²SCAN's large moments can open a gap in a chalcogenide or pnictide of Fe, Co or Ni that is really a metal, as FeSe is, though a real gap may also be over twice as wide.", "r²SCAN can choose the wrong magnetic order, or give one to a crystal that really has none."], "caution": "The crystal's structure or ground state is in some doubt; see the notes after the results.", "structure": {"cell": {"a": 9.935}, "sites": [["Zn", "4a", 0, 0, 0], ["Ni", "4c", 0.25, 0.25, 0.25], ["Cr", "16e", 0.6243, 0.6243, 0.6243], ["S", "16e", 0.3824, 0.3824, 0.3824], ["S", "16e", 0.8654, 0.8654, 0.8654]], "relaxed_in": "r²SCAN", "starting_structure": "a calculated one, made by putting other elements into a structure from the Materials Project or the Crystallography Open Database and relaxing it with the learned potential PET-OMat"}, "values": {"infrared_active_lines": 7, "strongest_line_cm-1": 315, "its_intensity_km_per_mol": 2236, "total_intensity_km_per_mol": 4177, "highest_polar_longitudinal_frequency_cm-1": 388, "lines": [{"frequency_cm-1": 131, "symmetry": "T2", "relative_intensity": 4, "raman_active": true, "kinetic_energy": "Zn 63%, S 21%, Cr 16%"}, {"frequency_cm-1": 141, "symmetry": "T1", "relative_intensity": null, "raman_active": false, "kinetic_energy": "Cr 61%, S 39%"}, {"frequency_cm-1": 143, "symmetry": "T2", "relative_intensity": 0, "raman_active": true, "kinetic_energy": "Ni 66%, S 20%"}, {"frequency_cm-1": 201, "symmetry": "E", "relative_intensity": null, "raman_active": true, "kinetic_energy": "Cr 63%, S 37%"}, {"frequency_cm-1": 235, "symmetry": "E", "relative_intensity": null, "raman_active": true, "kinetic_energy": "S 85%"}, {"frequency_cm-1": 245, "symmetry": "T1", "relative_intensity": null, "raman_active": false, "kinetic_energy": "S 100%"}, {"frequency_cm-1": 254, "symmetry": "T2", "relative_intensity": 5, "raman_active": true, "kinetic_energy": "Cr 50%, S 22%, Ni 15%"}, {"frequency_cm-1": 285, "symmetry": "T2", "relative_intensity": 26, "raman_active": true, "kinetic_energy": "S 87%"}, {"frequency_cm-1": 297, "symmetry": "E", "relative_intensity": null, "raman_active": true, "kinetic_energy": "S 78%, Cr 22%"}, {"frequency_cm-1": 298, "symmetry": "A1", "relative_intensity": null, "raman_active": true, "kinetic_energy": "Cr 74%, S 26%"}, {"frequency_cm-1": 300, "symmetry": "T1", "relative_intensity": null, "raman_active": false, "kinetic_energy": "S 61%, Cr 39%"}, {"frequency_cm-1": 315, "symmetry": "T2", "relative_intensity": 100, "raman_active": true, "kinetic_energy": "S 54%, Cr 44%"}, {"frequency_cm-1": 344, "symmetry": "T2", "relative_intensity": 10, "raman_active": true, "kinetic_energy": "S 88%", "motion": "stretches Ni–S"}, {"frequency_cm-1": 367, "symmetry": "T2", "relative_intensity": 41, "raman_active": true, "kinetic_energy": "S 65%, Cr 32%"}, {"frequency_cm-1": 369, "symmetry": "A1", "relative_intensity": null, "raman_active": true, "kinetic_energy": "S 80%, Cr 20%", "motion": "stretches Ni–S"}, {"frequency_cm-1": 390, "symmetry": "A1", "relative_intensity": null, "raman_active": true, "kinetic_energy": "S 94%", "motion": "stretches Zn–S"}]}, "ground_state": {"method": "r²SCAN", "program": "dft", "energy_above_hull_meV_per_atom": 3, "magnetic_order": "ferrimagnetic"}, "notes_on_the_results": {"notes": ["The Born charges, as means over directions and each element's atoms, are 2.32 for Zn, 1.91 for Ni, 2.45 for Cr and −1.75 for S. A line's dipole needn't follow from the mean Born charges, since their principal values run from 1.87 to 3.61 for Cr. A flat surface's strongest phonon polariton, at which the permittivity is −1, lies at 385 cm⁻¹, and most of its motion is that of lines of higher frequency than the one at 315 cm⁻¹.", "The remaining notes are on the crystal's structure and ground state.", "A distortion to a lower symmetry strains the crystal by up to 1.3% and shifts atoms by up to 0.05 Å, which is averaged out in the structure that is given."]}, "run_times": {"this_property": ["r²SCAN finite-difference Γ-point phonons with their ground state (14 atoms, 196 k-points, spin-polarised): 8.6 min on 16 vCPUs (AMD EPYC).", "r²SCAN single point with Berry-phase polarisation, 23 runs (14 atoms, 6×6×6 k-mesh, spin-polarised): 12 to 69 s each on 16 vCPUs (AMD EPYC), summing to 17 min.", "HSE06 single point (14 atoms, 50 k-points, spin-polarised): 51 s on 16 vCPUs (AMD EPYC).", "HSE06 DFPT permittivity and Born charges with their ground state (14 atoms, 50 k-points, further k-points of its own for the field's response, spin-polarised): 5.2 min on 32 vCPUs (AMD EPYC).", "Together these used 9.9 vCPU-hours."]}}